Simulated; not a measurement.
{"formula": "Gd3Pd2", "space_group": "P2_1/c", "property": "Mössbauer parameters", "of": {"nucleus": "155Gd"}, "method": {"name": "r²SCAN", "program": "dft", "known_error": "In our tests its isomer shifts missed 17 measured ones by 0.02 mm/s on average, of a range of 0.7."}, "notes": ["The parameters are for atoms at rest. Velocities are for the γ ray of 86.5 keV. The coupling is eQVzz, for the ground level's tabulated quadrupole moment Q of +1270 mb (Stone, IAEA, INDC(NDS)-0833, 2021). A site's number counts its element's sites in the structure's order.", "The isomer shift is against a source in SmPd₃, from the density at the nucleus by a straight line that is fitted to the measured shifts of 17 sites. Thirteen of those sites are in closely related silicides, and none is in an oxide. In our tests on three metals, Vzz was 0.4 to 1.6 times the measured one.", "Spin–orbit coupling is left out, which can move the gradients at and beside Gd. In our tests it moved some heavy elements' by next to nothing, and Bi's in Bi₂Se₃ by over half.", "The gradients are those of the magnetic state, whose order, uneven filling of the orbitals or slight distortion can give a site a gradient or an asymmetry that the structure's symmetry forbids.", "Where the asymmetry is near 1, the signs and Vzz's axis say little.", "The remaining notes are on the crystal's structure and ground state.", "r²SCAN can choose the wrong magnetic order in a metal."], "caution": "The crystal's structure or ground state is in some doubt; see the notes after the results.", "values": {"sites": {"Gd1": {"isomer_shift_mm_per_s": 0.02, "quadrupole_coupling_mm_per_s": 2.96, "Vzz_1e21_V_per_m2": 6.72, "asymmetry": 0.95, "Vzz_axis": "at 89° to its shortest bond (to Pd)"}, "Gd2": {"isomer_shift_mm_per_s": 0.1, "quadrupole_coupling_mm_per_s": 4.47, "Vzz_1e21_V_per_m2": 10.2, "asymmetry": 0.33, "Vzz_axis": "at 67° to its shortest bond (to Pd)"}}, "mean_isomer_shift_mm_per_s": 0.08}, "structure": {"cell": {"a": 4.024, "b": 8.155, "c": 7.473, "beta": 90.51}, "sites": [["Gd", "2a", 0, 0, 0], ["Gd", "4e", 0.4963, 0.1706, 0.3408], ["Pd", "4e", 0.0046, 0.628, 0.868]], "relaxed_in": "r²SCAN", "starting_structure": "a calculated one from the Materials Project"}, "ground_state": {"method": "r²SCAN", "program": "dft", "energy_above_hull_meV_per_atom": 35, "magnetic_order": "antiferromagnetic", "kind_of_order_is_decided_in_this_method": false}, "notes_on_the_results": {"notes": ["No hyperfine field is given, since in our tests at Eu and Gd its contact part was 3 to 8 times the whole measured field.", "The remaining notes are on the crystal's structure and ground state.", "The crystal's structure is within 0.1 Å of space group Pbam.", "The crystal's relaxation began in space group P4/mbm with 10 atoms in the primitive cell, and didn't keep that symmetry.", "Another structure of this formula, one built by analogy with a form of Gd₃Ni₂, in space group C2/m, lies 22 meV per atom below the crystal.", "The magnetic order is undecided, since the lowest states are too close to rank with confidence."]}, "run_times": {"this_property": ["r²SCAN single point with electric field gradients, 2 runs (20 atoms, spin-polarised): 2.0 min (200 k-points) and 16 min (384 k-points) on 16 vCPUs (AMD EPYC)."]}}